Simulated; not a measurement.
{"formula": "RbAg2PS4", "space_group": "I-42m", "property": "refractive index and optical absorption", "method": {"name": "r²SCAN+rVV10 by independent particles, moved to HSE06's gap, without excitons, local fields, phonons or spin–orbit coupling", "program": "dft", "known_error": "In our tests on 54 crystals with direct gaps over 1.2 eV, it missed the refractive index measured below the gap by 3% on average, while Abbe numbers were about a quarter too high, and absorption near the edge was often only half the measured."}, "notes": ["Local fields, which are strong in a molecule or a molecular ion, would lower the index most along its bonds, and can halve the birefringence.", "The onsets share the error of HSE06's gap. In our tests on 80 compounds of Cu or Ag, HSE06 missed the measured gap by 0.35 eV on average, and was usually too narrow.", "Coordinates of k are in the reciprocal axes of the conventional cell.", "The remaining notes are on the crystal's structure and ground state.", "r²SCAN+rVV10 puts Cu's and Ag's filled d levels too high, so such a compound's gap is typically 0.6 to 1.1 eV too narrow, and can close."], "caution": "Some of these results are doubtful; see the notes after them.", "structure": {"cell": {"a": 6.655, "c": 8.224}, "sites": [["Rb", "2a", 0, 0, 0], ["Ag", "4d", 0, 0.5, 0.25], ["P", "2b", 0, 0, 0.5], ["S", "8i", 0.1805, 0.1805, 0.3597]], "relaxed_in": "r²SCAN+rVV10", "starting_structure": "a calculated one from the Alexandria database"}, "values": {"refractive_index_at_long_wavelengths": 2.31, "electronic_permittivity": 5.36, "refractive_index_at_589_nm": 2.43, "refractive_index_at_589_nm_by_polarisation": {"across c": 2.48, "along c": 2.33}, "birefringence_at_long_wavelengths": 0.137, "birefringence_at_589_nm": 0.152, "abbe_number": null, "onset_of_direct_absorption_at_1_per_μm_eV": 3.4, "onset_above_band_gap_eV": 1.13, "onset_of_direct_absorption_at_10_per_μm_eV": 3.84, "direct_absorption_at_589_nm_per_μm": 0, "efficiency_of_an_ideal_solar_cell_0.5_μm_thick_by_direct_absorption_percent": 1.4}, "ground_state": {"method": "r²SCAN+rVV10", "program": "dft", "energy_above_hull_meV_per_atom": 0, "magnetic_order": "none"}, "notes_on_the_results": {"notes": ["Every transition is moved up by 0.76 eV, which makes the least direct gap 2.76 eV, as in HSE06. The band gap in HSE06 is 2.27 eV, and without phonons nothing is absorbed between the two.", "The transition across r²SCAN+rVV10's least direct gap, at the zone-boundary point k = (0, 0, 1), is forbidden or nearly so: its Kane energy 2|p|²/m is under 0.01 eV. The first transition at that point whose mean Kane energy is 1 eV or more lies 1.48 eV higher.", "Direct absorption that is under 1 per μm, but can still matter in a thick piece, begins at the least direct gap of 2.76 eV.", "Some polarisation reaches 1 per μm at 3.35 eV, and at 3.47 eV all of them do, a spread of 0.12 eV. By axis, it is first reached at 3.47 eV across c and 3.35 eV along c.", "Up to 10 eV, the mean ε₂, smoothed by 0.1 eV, has peaks of 5.7 at 5.0 eV, 6.9 at 6.3 eV and 6.1 at 9.1 eV.", "The mean index rises by 0.0997 from 656 to 486 nm, for an Abbe number of 14.4, which doesn't count, since with phonons the crystal would absorb some of that light across its indirect gap.", "Sunlight (AM1.5G) offers 9.5 mA/cm² above the band gap of 2.27 eV, of which a film 500 nm thick on a mirror, with no reflection at its front, absorbs 0.8 by direct transitions. With only the radiative loss of a perfect absorber with that gap, a film's efficiency would be 1.4%. With so indirect a gap a real film also absorbs with a phonon's help, as silicon does, and could be far more efficient.", "The remaining notes are on the crystal's structure and ground state.", "The crystal's relaxation moved far from the starting structure.", "The crystal's relaxation began in space group I222 with 8 atoms in the primitive cell, and ended within 0.03 Å of the higher symmetry of space group I-42m."]}, "run_times": {"this_property": ["HSE06 single point (8 atoms, 4×4×4 k-mesh): 11 s on 16 vCPUs (AMD EPYC).", "r²SCAN+rVV10 single point with independent-particle optics (8 atoms, 108 k-points, 73 bands, k·p interpolation between the k-points): 49 s on 4 vCPUs (AMD EPYC).", "r²SCAN+rVV10 single point with independent-particle optics (8 atoms, 108 k-points, 1 k-point for the optics, 15 empty bands): 25 s on 4 vCPUs (AMD EPYC).", "Together these used 7.9 vCPU-minutes."]}}